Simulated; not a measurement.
{"material": "amorphous W₇₆Al₂₄", "nominal_atomic_percent": {"Al": 24.0, "W": 76.0}, "how_its_cells_were_made": "The learned potential PET-MAD-S 1.6 cooled 6 melts of about 100 atoms (starting temperature 3200 to 3600 K) at 35 to 340 K/ps, with its pressure corrected to DFT's, to 45% of their starting temperature, and then to 300 K in a few ps. VASP, in r²SCAN at one k-point, without spin, then relaxed each glass's atoms and volume at 0 K. So fast a quench leaves more disorder than a real glass has, and the composition may really crystallise or unmix.", "cell": "Number 4 of 6. One cell's values scatter about the glass's.", "atoms_in_the_cell": {"Al": 24, "W": 76}, "structure": {"method": "A learned potential's quench, relaxed in r²SCAN by VASP.", "cubic_cell_side_angstrom": 11.672, "positions_angstrom": {"Al": [[3.49, 3.92, 7.77], [2.95, 6.36, 8.13], [6.63, 3.28, 10.26], [4.93, 9.8, 6.44], [2.2, 8.37, 1.62], [9.77, 11.57, 7.99], [5.99, 1.99, 3.42], [6.43, 10.51, 4.44], [1.02, 7.35, 9.53], [9.19, 4.38, 3.06], [5.0, 11.38, 2.22], [9.66, 9.13, 7.51], [2.98, 3.3, 0.8], [3.17, 7.95, 5.99], [8.62, 2.09, 3.92], [5.54, 9.69, 9.44], [9.4, 10.84, 0.88], [10.83, 9.57, 10.88], [10.94, 5.41, 4.93], [1.19, 0.69, 10.1], [0.55, 6.88, 3.09], [2.88, 1.5, 7.08], [1.34, 3.13, 8.89], [1.82, 5.67, 5.86]], "W": [[0.89, 3.22, 6.24], [9.31, 3.31, 11.03], [7.0, 5.86, 6.72], [9.58, 6.66, 6.88], [3.47, 1.84, 2.89], [8.78, 8.19, 0.21], [10.06, 7.32, 9.56], [6.38, 8.73, 2.27], [9.97, 1.86, 1.55], [2.33, 10.55, 6.5], [10.78, 11.56, 3.41], [10.19, 1.52, 6.01], [3.29, 11.4, 9.15], [2.26, 5.71, 1.21], [5.64, 7.23, 4.43], [0.52, 0.88, 7.67], [7.04, 1.42, 5.82], [3.02, 6.68, 3.7], [7.64, 7.68, 8.83], [4.09, 0.16, 4.83], [7.69, 0.24, 2.45], [11.49, 4.57, 1.69], [8.39, 10.31, 9.92], [2.95, 8.95, 8.52], [7.89, 1.16, 11.49], [5.47, 5.41, 9.16], [6.11, 7.65, 11.19], [4.51, 7.14, 1.64], [0.01, 7.17, 0.33], [5.36, 2.06, 0.82], [7.59, 8.44, 5.9], [3.93, 2.54, 10.05], [8.88, 3.84, 6.15], [2.17, 10.95, 2.42], [11.39, 10.62, 6.03], [0.23, 11.63, 0.7], [10.25, 0.72, 10.42], [1.4, 0.95, 4.74], [4.28, 2.81, 5.32], [7.35, 3.51, 1.44], [10.46, 2.8, 8.51], [11.27, 5.02, 10.4], [8.43, 6.46, 4.43], [5.67, 0.54, 10.15], [6.73, 4.29, 4.49], [3.98, 9.31, 3.63], [7.23, 10.56, 7.47], [5.06, 4.93, 0.12], [3.03, 0.68, 0.32], [7.1, 6.15, 2.04], [7.91, 5.67, 11.14], [10.4, 8.4, 4.78], [8.0, 1.7, 8.58], [0.49, 7.95, 6.86], [6.17, 3.38, 7.42], [4.18, 9.85, 0.21], [4.49, 5.43, 5.92], [0.49, 2.81, 11.45], [1.75, 9.74, 11.06], [11.13, 2.85, 4.05], [4.64, 4.45, 2.79], [11.6, 5.29, 7.79], [5.23, 0.63, 7.47], [5.27, 7.63, 7.79], [8.57, 4.76, 8.72], [6.77, 10.45, 0.31], [8.72, 9.39, 3.04], [1.02, 1.93, 2.2], [3.45, 7.38, 10.74], [11.32, 9.28, 1.93], [1.34, 9.21, 4.24], [9.82, 6.75, 2.18], [8.87, 10.93, 5.32], [0.44, 10.03, 8.63], [2.54, 4.93, 10.32], [1.95, 4.1, 3.67]]}}, "density": {"method": "The volume that VASP's r²SCAN gave after the learned potential's quench.", "known_error": "Against 31 measured amorphous metals it was 3% high on average, and its root-mean-square error in a change was 9%.", "g_per_cm3": 15.3}, "resistivity": {"method": "Calculated by the Kubo–Greenwood formula, in r²SCAN without spin, by our plane-wave PAW DFT code, at 500 eV on a shifted 3×3×3 mesh. The formula's delta function is broadened to a half-width of 0.1 eV at 1/e of its height. The conductivity is averaged over the axes. The structure is VASP's relaxed one, with no thermal motion, so the temperature enters only by the Fermi function. Spin–orbit coupling, localisation beyond the cell, and a real sample's impurities, voids and surfaces are left out.", "known_error": "It narrowly missed our bar on 93 measured amorphous metals with under 40% of Mn, Fe and Co. It was about 10% low on average, and the root-mean-square error of the logarithm was 26% (32% among films), against 53% for one constant. By a split made afterwards, the 71 that are based on transition metals give 21% against 28%, with 83% of clearly different pairs in the right order, where our bar is 85%. All ten that measure over 300 µΩ cm came out at 0.4 to 0.7 of that. Only one of the 93 held nitrogen, and none was a boride or phosphide of an early transition metal.", "cautions": ["Some of these results are doubtful; see the notes after them."], "at_300_k_microohm_cm": 172.0, "at_other_broadenings_microohm_cm": {"0.05 eV": 195.0, "0.2 eV": 167.0, "0.4 eV": 162.0}, "notes_on_the_results": {"cautions": ["In this cell, Bragg reflections are stronger than in most of our glasses, and such partial order can lower the resistivity.", "In this cell, the program found no broadening at which the conductivity is level at 300 K.", "Among the checked alloys that were calculated at 100 to 200 µΩ cm, one constant did as well as this method (22%), so a small difference from another such alloy may not be real."]}}, "density_of_states": {"method": "Our sums over the same levels, in r²SCAN without spin, by our plane-wave PAW DFT code, each broadened by exp(−x²/s²) with s = 0.15 eV, and counting both spins.", "known_error": "It wasn't checked against measurements. A measured Sommerfeld coefficient is larger than the bare one, by the electrons' coupling to vibrations and spins.", "at_the_fermi_level_per_ev_and_atom": 0.55}, "run_times": ["r²SCAN ground state and Kubo–Greenwood sums in our DFT code (100 atoms): 194 s on 16 vCPUs (AMD EPYC)."]}